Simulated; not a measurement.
{"formula": "CuNi9O10", "space_group": "P-1", "property": "relaxed structure and formation energy", "method": {"name": "r²SCAN+U (U = 2.4 eV on Ni)", "program": "dft", "known_error": "On oxides and halides with a U in our tests, it missed measured formation enthalpies by 0.03 eV per atom and volumes by 1% on average. Its competing phases and elements may have used any of our builds. Put on one zero, their energies agreed within 0.13 meV per atom in nine of ten, but about one magnetic run in fifty ended in another state."}, "notes": ["A learned potential took the relaxation's first steps, and DFT finished it. No distortion of lower symmetry was looked for, except any that an order of spins or orbitals brings, so the crystal may be unstable against one.", "The hull is built from a list of measured and predicted phases of these elements, in the same method. Most of those were relaxed by a learned potential and then loosely by DFT, which in a few left the potential's cell as it was.", "The energies of the metals with a U, and of O₂, F₂ and Cl₂, each have a shift that is fitted to measured formation enthalpies.", "A label such as Ni1 counts that element's sites, in the structure's order.", "The formation energy is relative to fcc Cu, Ni's fitted energy and O₂'s fitted energy.", "Our list of phases has no other structure of this formula, so none was compared.", "The relaxed crystal is itself among the listed phases, one from the Materials Project.", "r²SCAN binds monovalent Cu in oxides too weakly against divalent Cu and the metal, by about 0.1 eV for each Cu atom in our test against measurement. So it makes Cu₂O unstable against CuO and Cu, though the real one is stable.", "r²SCAN+U can choose the wrong magnetic order, or give one to a crystal that really has none."], "caution": "Some of these results are doubtful; see the notes after them.", "values": {"formation_energy_eV_per_atom": -1.169, "energy_above_hull_meV_per_atom": 26, "band_gap_eV": 0.65, "density_g_per_cm3": 6.8, "volume_Å3_per_atom": 9.18, "magnetic_order": "ferrimagnetic", "kind_of_order_is_decided_in_this_method": false, "net_moment_μB_per_formula_unit": 1.0, "dimensions_of_bonding": 3, "is_polar": false, "nearest_neighbours_Å": {"Cu–O": 2.01, "Ni–O": 2.02}, "neighbours": {"Cu": "6 O (2 at 2.01, 2 at 2.08 and 2 at 2.24 Å) [CuO₆ octahedron, uneven bonds]", "Ni1, Ni2, Ni3, Ni4 and Ni5": "6 O at 2.02 to 2.14 Å [NiO₆ octahedron, angles 87 to 94°]", "O1 and O5": "6 Ni at 2.07 to 2.12 Å", "O2 and O3": "1 Cu at 2.01 to 2.08 Å and 5 Ni at 2.08 to 2.14 Å", "O4": "5 Ni (1 at 2.02, 3 at 2.07 and 1 at 2.09 Å) and 1 Cu at 2.24 Å"}, "shortest_distances_of_other_pairs_Å": {"Ni–Ni": 2.91, "Cu–Ni": 2.94}, "lowest_mixture_of_other_formulas": [{"formula": "NiO", "space_group": "Fm-3m", "share_of_atoms": 0.9, "formation_energy_eV_per_atom": -1.234, "structure_is_from": "the Materials Project"}, {"formula": "CuO", "space_group": "C2/c", "share_of_atoms": 0.1, "formation_energy_eV_per_atom": -0.845, "structure_is_from": "the Materials Project"}], "energy_above_that_mixture_meV_per_atom": 26}, "structure": {"cell": {"a": 5.111, "b": 5.928, "c": 6.589, "alpha": 102.6, "beta": 97.57, "gamma": 105.79}, "sites": [["Cu", "1a", 0, 0, 0], ["Ni", "1c", 0, 0.5, 0], ["Ni", "2i", 0.2, 0.9004, 0.4004], ["Ni", "2i", 0.2018, 0.4017, 0.3992], ["Ni", "2i", 0.3971, 0.2959, 0.8013], ["Ni", "2i", 0.4002, 0.796, 0.7998], ["O", "2i", 0.0973, 0.4475, 0.6988], ["O", "2i", 0.1001, 0.9492, 0.7015], ["O", "2i", 0.2918, 0.8568, 0.097], ["O", "2i", 0.3158, 0.3713, 0.1069], ["O", "2i", 0.4986, 0.2472, 0.4988]], "relaxed_in": "r²SCAN+U (U = 2.4 eV on Ni)", "before_relaxation": {"source": "a calculated one from the Materials Project", "space_group": "P-1", "cell": {"a": 5.148, "b": 5.957, "c": 6.645, "alpha": 102.63, "beta": 97.61, "gamma": 106.02}, "sites": [["Cu", "1a", 0, 0, 0], ["Ni", "1c", 0, 0.5, 0], ["Ni", "2i", 0.2001, 0.8998, 0.3998], ["Ni", "2i", 0.2009, 0.4005, 0.3993], ["Ni", "2i", 0.3974, 0.2972, 0.8005], ["Ni", "2i", 0.4006, 0.7979, 0.7997], ["O", "2i", 0.0984, 0.4492, 0.6996], ["O", "2i", 0.1023, 0.9501, 0.6978], ["O", "2i", 0.2956, 0.8534, 0.0985], ["O", "2i", 0.3133, 0.3674, 0.1057], ["O", "2i", 0.4994, 0.2485, 0.4989]]}}, "notes_on_the_results": {"notes": ["Through its 6 O, Cu shares edges with 12 Ni, and corners with 6 Ni. Through its 6 O, each Ni shares edges with 1 to 2 Cu and 10 to 11 Ni, and corners with 0 to 2 Cu and 4 to 6 Ni (Ni–O–Ni 173 to 180°).", "The magnetic order is undecided, since the lowest states are too close to rank with confidence.", "The gap depends on the order: in r²SCAN+U and on the same k-points, another state, with opposed spins and no net moment, has a gap that is 0.06 eV wider.", "Occupations of the d shells' natural orbitals, out of 1 for each spin, with U = 2.4 eV on Ni: Ni1, majority 1.00 × 3, 0.99 × 2 and minority 1.00 × 3, 0.17, 0.15; Ni2, majority 1.00 × 3, 0.99 × 2 and minority 1.00 × 3, 0.16 × 2; Ni3, majority 1.00 × 3, 0.99 × 2 and minority 1.00 × 3, 0.16, 0.15; Ni4, majority 1.00 × 3, 0.99 × 2 and minority 1.00 × 3, 0.17, 0.15. Other sites are left out.", "Whether the band gap is direct is left open, since the calculated cell is nearly 10 copies of a smaller one, whose bands it folds together.", "The crystal has moments on Cu, which has no U, and in our tests on such compounds the gap in r²SCAN+U was typically a third of HSE06's."]}, "run_times": {"relaxation_and_ground_state": ["The learned potential PET-OMat, first guess at the structure, which DFT may not use (20 atoms): 7 s on 4 vCPUs (AMD EPYC).", "r²SCAN+U single point, 19 runs (spin-polarised): from 29 s (20 atoms, 60 k-points) to 72 s (20 atoms, 120 k-points, light settings) on 16 vCPUs, summing to 16 min.", "r²SCAN+U relaxation, 3 runs (spin-polarised): from 36 s (20 atoms, 120 k-points, 6 steps) to 74 s (40 atoms, 50 k-points, 7 steps) on 16 vCPUs (AMD EPYC), summing to 2.8 min.", "r²SCAN+U single point, 54 runs: from 10 s (20 atoms, 120 k-points, light settings) to 92 s (40 atoms, 140 k-points, spin-polarised) on 16 vCPUs, summing to 25 min.", "r²SCAN+U single point with band energies, 3 runs (20 atoms, 280 k-points, spin-polarised): from 46 s (bands at 60 k-points) to 61 s (bands at 374 k-points) on 16 vCPUs (AMD EPYC), summing to 2.6 min.", "Together these used 13 vCPU-hours."]}}